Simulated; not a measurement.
{"formula": "Gd2Au", "space_group": "Pnma", "property": "magnetic moments under pressure", "method": {"name": "r²SCAN, from cells of slightly less and more volume with the shape and atoms relaxed, at 0 K", "program": "dft", "known_error": "In our tests of r²SCAN on three strongly magnetic metals, the net moment's fall with pressure was within 12% of the measured one in two of them, but three times too small in YFe₂, and in 29 crystals whose d ln m/d ln V was 1 or more, another meta-GGA found no magnetic order in half, and typically differed by a factor of two in the rest."}, "notes": ["The values leave out spin–orbit coupling.", "The remaining notes are on the crystal's structure and ground state.", "r²SCAN can choose the wrong magnetic order in a metal."], "caution": "The crystal's structure or ground state is in some doubt; see the notes after the results.", "values": {"log_moment_slope_with_log_volume": 0.08, "hydrostatic_bulk_modulus_GPa": 59.9}, "structure": {"cell": {"a": 7.187, "b": 4.973, "c": 9.087}, "sites": [["Gd", "4c", 0.0127, 0.25, 0.1744], ["Gd", "4c", 0.1464, 0.25, 0.5828], ["Au", "4c", 0.2385, 0.25, 0.9002]], "relaxed_in": "r²SCAN", "starting_structure": "a calculated one from the Open Quantum Materials Database"}, "ground_state": {"method": "r²SCAN", "program": "dft", "energy_above_hull_meV_per_atom": 0, "magnetic_order": "antiferromagnetic"}, "notes_on_the_results": {"notes": ["With 2% less and more volume (steps of 0.02 in ln V), and the shape and atoms relaxed, in the same magnetic order, the pressure changes by +1.24 and −1.15 GPa, which is a bulk modulus of 59.9 GPa. Each 1% of volume changes a by 0.49%, b by 0.32% and c by 0.19%.", "The integral of the spin density's size, which is 5.08 μB per atom, changes by −0.16% when squeezed and by +0.17% when stretched, so d ln m/d ln V is 0.08.", "The remaining notes are on the crystal's structure and ground state.", "In its magnetic order, a distortion strains the crystal by up to 0.3% and shifts atoms by up to 0.05 Å, which is averaged out in the structure that is given."]}, "run_times": {"this_property": ["r²SCAN relaxation in a fixed cell, 7 runs (24 atoms, 144 k-points, spin-polarised): from 72 s (1 step) to 6.4 min (4 steps) on 16 vCPUs, summing to 27 min."]}}